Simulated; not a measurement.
{"formula": "Mg2CoGa8", "space_group": "P4/mmm", "property": "Bader charges", "method": {"name": "r²SCAN, with Bader's analysis of the density", "program": "our DFT code", "known_error": "In our tests on over 100 crystals, our DFT code's and VASP's mean charges of an element differed by 0.01 e in the median, and by about 0.3 e at most, in perchlorates, where our DFT code's match a calculation with all the electrons."}, "notes": ["Sites are numbered by element in the order of the structure's list, and are given only where an element's atoms differ by 0.05 e or more.", "A Bader charge is not an oxidation state: in a salt it's usually smaller, and in an alloy it also counts how the atoms share the space.", "Our own script averages the atoms' charges, and gives any maximum of the density on a bond between two like atoms of a non-metal or metalloid to those atoms.", "Electrons between the atoms, as in an electride, count as an atom's unless the density has a maximum there.", "The remaining notes are on the crystal's structure and ground state.", "r²SCAN puts the magnetic metals Cr, Fe and Co too low in energy beside many of their compounds, so one that has been made can seem unstable, most of all where that element is among its competing phases."], "structure": {"cell": {"a": 4.106, "c": 10.839}, "sites": [["Mg", "2g", 0, 0, 0.3058], ["Co", "1a", 0, 0, 0], ["Ga", "2e", 0, 0.5, 0.5], ["Ga", "2h", 0.5, 0.5, 0.3039], ["Ga", "4i", 0, 0.5, 0.1204]], "relaxed_in": "r²SCAN", "starting_structure": "a calculated one from the Alexandria database"}, "values": {"mean_charges_e": {"Mg": 1.61, "Co": -0.57, "Ga": -0.33}, "charges_of_unlike_sites_e": {"Ga1": -0.47, "Ga2": -0.65, "Ga3": -0.1}, "mean_basin_volumes_Å3": {"Mg": 6.0, "Co": 13.9, "Ga": 19.6}}, "ground_state": {"method": "r²SCAN", "program": "our DFT code", "energy_above_hull_meV_per_atom": 76, "magnetic_order": "none"}, "run_times": {"this_property": ["Our DFT code, r²SCAN single point with Bader charges (11 atoms, 486 k-points): 45 s on 4 vCPUs (AMD EPYC)."]}}